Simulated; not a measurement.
{"formula": "Sr3Ga2O6", "space_group": "I4/mmm", "property": "point defect", "of": {"defect": "La on Sr's site", "site": ["Sr", "2a", 0, 0, 0]}, "method": {"name": "r²SCAN supercell at one k-point, searched from several starting structures in PBEsol, corrected for its size, and set against HSE06's band edges", "program": "VASP 6.6.1, with our DFT code for the band edges and the permittivity, and pydefect 0.10.1 for the correction", "known_error": "Twenty donors' levels were 0.15 eV from measured ones on average, but the seven deeper than 0.1 eV were 0.4 off and the worst 1.4; formation energies were 0.5 eV off for Schottky and Frenkel pairs, nearly all in halides, and a like calculation of neutral oxygen vacancies was 0.8 eV off."}, "notes": ["The remaining notes are on the crystal's structure and ground state.", "The gap in r²SCAN is typically 20 to 30% too narrow, by our tests."], "caution": "Some of these results are doubtful; see the notes after them.", "structure": {"cell": {"a": 3.851, "c": 20.169}, "sites": [["Sr", "2a", 0, 0, 0], ["Sr", "4e", 0, 0, 0.1816], ["Ga", "4e", 0, 0, 0.3962], ["O", "4e", 0, 0, 0.3037], ["O", "8g", 0, 0.5, 0.0845]], "relaxed_in": "r²SCAN", "starting_structure": "a calculated one from the Open Quantum Materials Database"}, "values": {"host_band_gap_eV": 2.85, "stable_charges": [1, 0], "transition_levels": [{"charges": "+1/0", "above_valence_band_eV": 2.83, "below_conduction_band_eV": 0.02, "kind": "shallow donor"}], "formation_energy_with_fermi_level_at_valence_band_top_eV": {"+1": -2.62, "0": 0.21}, "formation_energy_with_fermi_level_in_mid_gap_eV": -1.19, "growth_for_these_energies": {"favours_the_defect": "most", "chemical_potentials_from_elements_at_0_K_eV": {"La": -3.59, "Sr": -2.17}, "in_equilibrium_with": ["the phases into which the crystal would decompose, in its place", "solid Sr₄Ga₂O₇ (structure by analogy)", "solid Sr₂Ga₂O₅ from the Materials Project", "solid SrGa₄ from the Materials Project", "solid SrLaGaO₄ from the Materials Project"]}}, "ground_state": {"method": "r²SCAN", "program": "our DFT code", "energy_above_hull_meV_per_atom": 16, "magnetic_order": "none"}, "notes_on_the_results": {"notes": ["Charges from +1 to −1 were calculated, in a supercell of 99 atoms whose images lie 11.6 Å apart. There, at one mean-value k-point, away from Γ, VASP relaxed ten defect structures with PBEsol, and then, with r²SCAN, the best at each charge that the defect held. A relaxation stops, often at its first step in the second functional, once it is predicted to gain under 4 meV more in the first or 8 meV in the second, and that gain is counted. One that runs out of steps may have up to 50 meV left. The size correction (after Kumagai and Oba) uses a static permittivity of 11.2 to 17.3 by axis. Of two sites it is on the one that is lowest at a charge of +1, by 0.26 eV in PBEsol. Its other charges were started only there, and on another site its levels may differ.", "Aligned by the mean electrostatic potential, HSE06's valence-band top lies 0.83 eV below r²SCAN's, and its conduction-band bottom 0.26 eV above r²SCAN's, whose gap is 1.75 eV with the supercell's settings. Unless it is said below, a deep level stays put while those edges move, so its depth changes by that edge's shift.", "The level (+1/0) is shallow: no deeper state of its electron was found by a search that began in PBEsol, and a hydrogen-like model with a calculated band mass of 0.39 free-electron masses binds it by roughly 0.024 eV.", "At a charge of +1, it has 8 O at 2.50 Å, where Sr had 8 O at 2.57 Å.", "These energies put the crystal 16 meV per atom above its competing phases of other formulas, which is within the functional's error, so it is taken as level with them, which narrows the chemical potentials' range or fixes them.", "Where La has a partly filled d or f shell, its levels are less sure, since r²SCAN misplaces such a shell. At a charge of −1 the extra electrons spread widely from each of the search's usual starting structures that settled in PBEsol, whose conduction band lies too low. So three distorted starting structures were relaxed again at a k-point where that band lies 0.78 eV higher. None gave a settled structure with those electrons localised in the gap. A DX centre isn't ruled out.", "O₂ is taken as no richer than at 1000 K and 1 bar, and all else is at 0 K. With the Fermi level less than 2.62 eV above the valence-band top its energy is below zero, so it would form until it had pushed the Fermi level back.", "Only the nearest neighbours are listed, so longer bonds may be left out. HSE06 often makes so wide a gap too narrow, by a few tenths of an eV or, in the widest, by over 2 eV, so levels may lie further from one edge or both than is given, and one just inside the true gap may be missed. The edges' error also passes into the formation energies of charged states, and of those with a shallow or localised carrier."]}, "run_times": {"this_property": ["Our DFT code, r²SCAN single point (11 atoms, 72 k-points): 7 s on 4 vCPUs (AMD EPYC).", "Our DFT code, HSE06 single point with band energies (11 atoms, 72 k-points, bands at 1 k-point): 27 s on 16 vCPUs (AMD EPYC).", "Our DFT code, r²SCAN single point with band energies (11 atoms, 144 k-points, bands at 4 k-points): 6 s on 4 vCPUs (AMD EPYC).", "Our DFT code, r²SCAN DFPT Γ-point phonons, permittivity and Born charges with their ground state (11 atoms, 100 k-points, further k-points of its own for the field's response): 22 s on 16 vCPUs (AMD EPYC).", "pydefect, finite-size charge corrections, 9 runs: 2 to 4 s each on 4 vCPUs, summing to 20 s.", "Its runs, timed or not, include those on the perfect crystal, and any on an element, but not those behind its hull of competing phases."]}}